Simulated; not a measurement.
{"formula": "HoFeTeO6", "space_group": "P-31c", "property": "relaxed structure and formation energy", "method": {"name": "r²SCAN+U (U = 2.5 eV on Fe)", "program": "our DFT code", "known_error": "On oxides and halides with a U in our tests, it missed measured formation enthalpies by 0.03 eV per atom and volumes by 1% on average. Its competing phases and elements may have used any of our builds. Put on one zero, their energies agreed within 0.13 meV per atom in nine of ten, but about one magnetic run in fifty ended in another state."}, "notes": ["A learned potential took the relaxation's first steps, and DFT finished it. No distortion of lower symmetry was looked for, except any that an order of spins or orbitals brings, so the crystal may be unstable against one.", "The values with spin–orbit coupling rest on a further run, with no atom moved and the spins started along c. All the others leave it out. In our tests on six compounds, our DFT code and VASP differed by 0.01 eV per atom on average in the coupling's effect on the formation energy.", "The hull is built from a list of measured and predicted phases of these elements, in the same method. Most of those were relaxed by a learned potential and then loosely by DFT, which in a few left the potential's cell as it was.", "The energies of the metals with a U, and of O₂, F₂ and Cl₂, each have a shift that is fitted to measured formation enthalpies.", "Our list of phases has no other structure of this formula, so none was compared.", "Ho is calculated as trivalent, with its 4f electrons held in the core, so their moment and levels are left out. Its PAW file is pslibrary's, regenerated with an added f projector that was set by agreement with VASP.", "Holding 4f in the core leaves false steps in formation energy from one lanthanide to the next. In our tests against measurement, and relative to La₂O₃, the sesquioxides in plain r²SCAN are bound too weakly by 0.4 eV for each Pr, 0.25 for Nd and 0.1 for Sm, and too strongly by up to 0.1 for Tb to Er and 0.2 for Tm. Gd's and Lu's, with 4f in the valence, are 0.15 and 0.2 too weak on that scale. The steps are smaller in alloys. The energy above the hull mostly cancels these steps. A frozen 4f shell overstates the lanthanides' contraction. In our r²SCAN tests against measured cells, insulators' volumes were typically 2% too large with Pr or Nd and 1 to 2% too small with Dy to Tm, against 0.5% too large with Y, La or Lu.", "Its gap is called direct or indirect in the zone of the magnetic cell, which is twice as large as the crystal's primitive cell and folds its bands.", "In our tests on oxides, the gap in r²SCAN with a U missed measured ones by 0.5 eV on average, and was about as often too wide as too narrow.", "Its values with spin–orbit coupling are our DFT code's without it, plus the changes that VASP finds in r²SCAN+U, since our DFT code can't add it with our PAW files that hold 4f electrons in the core.", "r²SCAN+U can choose the wrong magnetic order, or give one to a crystal that really has none."], "structure": {"cell": {"a": 5.156, "c": 9.635}, "sites": [["Ho", "2b", 0, 0, 0], ["Fe", "2c", "1/3", "2/3", 0.25], ["Te", "2d", "2/3", "1/3", 0.25], ["O", "12i", 0.0147, 0.3665, 0.6386]], "relaxed_in": "r²SCAN+U (U = 2.5 eV on Fe)", "before_relaxation": {"source": "a guess, made by putting other elements into another crystal's structure, and relaxing or resizing it with learned potentials", "space_group": "P-31c", "cell": {"a": 5.097, "c": 9.655}, "sites": [["Ho", "2b", 0, 0, 0], ["Fe", "2c", "1/3", "2/3", 0.25], ["Te", "2d", "2/3", "1/3", 0.25], ["O", "12i", 0.0131, 0.3653, 0.6384]]}}, "values": {"formation_energy_eV_per_atom": -2.212, "energy_above_hull_meV_per_atom": 3, "band_gap_eV": 2.81, "gap_is_direct": false, "least_direct_gap_eV": 2.85, "density_g_per_cm3": 6.65, "volume_Å3_per_atom": 12.33, "magnetic_order_without_4f_moments": "antiferromagnetic", "kind_of_order_is_decided_in_this_method": true, "net_moment_without_4f_moments_μB_per_formula_unit": 0.0, "formation_energy_with_spin_orbit_eV_per_atom": -2.202, "band_gap_with_spin_orbit_eV": 2.81, "dimensions_of_bonding": 3, "is_polar": false, "nearest_neighbours_Å": {"Te–O": 1.92, "Fe–O": 2.02, "Ho–O": 2.28}, "neighbours": {"Ho": "6 O at 2.28 Å [HoO₆ octahedron]", "Fe": "6 O at 2.02 Å [FeO₆ octahedron, angles 80 to 94°]", "Te": "6 O at 1.92 Å [TeO₆ octahedron, angles 85 to 92°]", "O": "1 Te at 1.92 Å, 1 Fe at 2.02 Å (Te–O–Fe 98°) and 1 Ho at 2.28 Å"}, "shortest_distances_of_other_pairs_Å": {"Ho–Fe": 3.83}, "lowest_mixture_of_other_formulas": [{"formula": "Fe2TeO6", "space_group": "P4_2/mnm", "share_of_atoms": 0.5, "formation_energy_eV_per_atom": -1.507, "structure_is_from": "the Materials Project"}, {"formula": "Ho2TeO6", "space_group": "P2_12_12_1", "share_of_atoms": 0.5, "formation_energy_eV_per_atom": -2.924, "structure_is_from": "the Materials Project"}], "energy_above_that_mixture_meV_per_atom": 3}, "notes_on_the_results": {"notes": ["Through its 6 O, Ho shares corners with 6 Fe and 6 Te. Through its 6 O, Fe shares edges with 3 Te, and corners with 6 Ho. Through its 6 O, Te shares edges with 3 Fe, and corners with 6 Ho.", "The formation energy is relative to hcp Ho (taken without spin, though weak 5d moments would lower that metal by about 20 meV per atom in r²SCAN with 4f frozen), Fe's fitted energy, trigonal Te and O₂'s fitted energy.", "The relaxed crystal is itself among the listed phases, one built by analogy with a form of LaFeTeO₆.", "Occupations of the d shells' natural orbitals, out of 1 for each spin, with U = 2.5 eV on Fe: Fe, majority 1.00 × 3, 0.99 × 2 and minority 0.26 × 2, 0.08 × 2, 0.07.", "In VASP's r²SCAN+U, the gap with spin–orbit coupling is 2.88 eV, against 2.89 eV without it."]}, "run_times": {"relaxation_and_ground_state": ["The learned potential PET-OMat, first guess at the structure, which DFT may not use (18 atoms): 8 s on 4 vCPUs (AMD EPYC).", "Our DFT code, r²SCAN+U single point, 6 runs: from 10 s (18 atoms, 32 k-points, light settings) to 32 s (18 atoms, 48 k-points, spin-polarised) on 4 vCPUs (Intel Xeon), summing to 2.1 min.", "Our DFT code, r²SCAN+U single point, 6 runs (spin-polarised): from 6 s (18 atoms, 196 k-points) to 29 s (36 atoms, 128 k-points) on 16 vCPUs, summing to 1.8 min.", "Our DFT code, r²SCAN+U relaxation, 2 runs (18 atoms, 48 k-points, spin-polarised, 6 steps): 20 to 21 s each on 16 vCPUs (Intel Xeon).", "Our DFT code, r²SCAN+U search for the lowest filling of the orbitals (18 atoms, 18 k-points, spin-polarised, light settings): 4.7 min on 4 vCPUs (Intel Xeon).", "Our DFT code, r²SCAN+U single point with band energies, 3 runs (36 atoms, 128 k-points, spin-polarised): from 92 s (bands at 47 k-points) to 2.2 min (bands at 34 k-points) on 16 vCPUs (Intel Xeon), summing to 5.5 min."]}}